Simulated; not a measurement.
{"formula": "Ca2In5Sn", "space_group": "Pbam", "property": "plasma frequency and Fermi velocity", "method": {"name": "r²SCAN", "program": "The DFT code and BoltzTraP2 26.3.1", "known_error": "In our tests on 28 metals, its plasma frequencies missed the measured ones by 13% in the median and were mostly too high, most of all in the magnets Fe and FeSn, at 1.7 and 2.6 times the measured."}, "notes": ["BoltzTraP2 interpolated the bands from 4312 irreducible k-points. The sums over the Fermi surface are at 300 K, without spin–orbit coupling. The plasma frequency is Drude's, unscreened. All electrons are taken to have one mean free path λ, which isn't calculated. Correlations that make electrons heavier are left out.", "The remaining notes are on the crystal's structure and ground state.", "r²SCAN puts grey tin, the reference for Sn, about 0.1 eV per atom too far below white tin, the metal (against the real difference in Mehl et al., arXiv:2010.07168). So a metal's formation energy can be about 0.1 eV too high for each Sn atom, as our fit to measured intermetallics also finds, with a wide scatter. That changes its energy above the hull only where elemental Sn is a competing phase."], "structure": {"cell": {"a": 6.642, "b": 13.363, "c": 4.668}, "sites": [["Ca", "4g", 0.2395, 0.3783, 0], ["In", "2b", 0, 0, 0.5], ["In", "4g", 0.2383, 0.1287, 0], ["In", "4h", 0.0106, 0.7506, 0.5], ["Sn", "2d", 0, 0.5, 0.5]], "relaxed_in": "r²SCAN", "starting_structure": "a calculated one from the Alexandria database"}, "values": {"plasma_frequency_eV": 6.31, "rms_fermi_velocity_1e5_m_per_s": 9.45, "resistivity_times_mean_free_path_1e-16_ohm_m2": 12.4, "lowest_plasma_frequency_eV": 6.13, "highest_plasma_frequency_eV": 6.43, "resistivity_times_mean_free_path_along_best_axis_1e-16_ohm_m2": 12.1, "resistivity_times_mean_free_path_along_worst_axis_1e-16_ohm_m2": 12.9}, "ground_state": {"method": "r²SCAN", "program": "dft", "energy_above_hull_meV_per_atom": 35, "magnetic_order": "none"}, "notes_on_the_results": {"notes": ["The plasma frequency is 6.43 eV along b, 6.37 along a and 6.13 along c, with a root mean square of 6.31. On their own k-mesh, these sums have 0.44 states per eV and atom at the Fermi level.", "The resistivity times λ is 12.1 × 10⁻¹⁶ Ω m² along b, 12.1 along a and 12.9 along c, with a harmonic mean of 12.4."]}, "run_times": {"this_property": ["r²SCAN single point with band energies, 13 runs (16 atoms, 126 k-points): from 17 s (bands at 42 k-points) to 2.5 min (bands at 1,437 k-points) on 16 vCPUs (AMD EPYC), summing to 15 min.", "BoltzTraP2, band interpolation and Boltzmann transport, 5 runs (16 atoms, 10 bands): from 6 s (42 irreducible k-points) to 26 s (1,600 irreducible k-points) on 4 vCPUs (AMD EPYC), summing to 59 s.", "BoltzTraP2, band interpolation and Boltzmann transport (16 atoms, 10 bands, 4,312 irreducible k-points): 1.8 min on 32 vCPUs (AMD EPYC).", "Together these used 4.9 vCPU-hours."]}}